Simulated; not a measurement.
{"formula": "Lu3TlC", "space_group": "Pm-3m", "property": "relaxed structure and formation energy", "method": {"name": "r²SCAN", "program": "our DFT code", "known_error": "On alloys and other crystals with few anions or none in our tests, it missed measured formation enthalpies by 0.05 eV per atom and volumes by 1.5% on average. Its competing phases and elements may have used one too. Put on one zero, their energies agreed within 0.13 meV per atom in nine of ten, but about one magnetic run in fifty ended in another state."}, "notes": ["A learned potential took the relaxation's first steps, and DFT finished it. No distortion of lower symmetry was looked for, except any that an order of spins or orbitals brings, so the crystal may be unstable against one.", "The values with spin–orbit coupling rest on a further run, with no atom moved. All the others leave it out. In our tests on six compounds, our DFT code and VASP differed by 0.01 eV per atom on average in the coupling's effect on the formation energy.", "The hull is built from a list of measured and predicted phases of these elements, in the same method. Most of those were relaxed by a learned potential and then loosely by DFT, which in a few left the potential's cell as it was.", "Without spin–orbit coupling, which lowers free atoms of Tl, Pb, Bi and Po, the cohesive energy is too high.", "The states at the Fermi level are averaged over about 0.1 eV.", "Our list of phases has no other structure of this formula, so none was compared."], "structure": {"cell": {"a": 4.75}, "sites": [["Lu", "3c", 0, 0.5, 0.5], ["Tl", "1a", 0, 0, 0], ["C", "1b", 0.5, 0.5, 0.5]], "relaxed_in": "r²SCAN", "before_relaxation": {"source": "a calculated one from the Materials Project", "space_group": "Pm-3m", "cell": {"a": 4.746}, "sites": [["Lu", "3c", 0, 0.5, 0.5], ["Tl", "1a", 0, 0, 0], ["C", "1b", 0.5, 0.5, 0.5]]}}, "values": {"formation_energy_eV_per_atom": -0.645, "energy_above_hull_meV_per_atom": 0, "cohesive_energy_eV_per_atom": 5.18, "band_gap_eV": 0.0, "states_at_fermi_level_per_eV_per_atom": 0.05, "unenhanced_sommerfeld_coefficient_mJ_per_K2_per_mol_of_atoms": 0.13, "density_g_per_cm3": 11.49, "volume_Å3_per_atom": 21.43, "magnetic_order": "none", "formation_energy_with_spin_orbit_eV_per_atom": -0.67, "band_gap_with_spin_orbit_eV": 0.0, "states_at_fermi_level_with_spin_orbit_per_eV_per_atom": 0.05, "dimensions_of_bonding": 3, "is_polar": false, "nearest_neighbours_Å": {"Lu–C": 2.37, "Lu–Tl": 3.36}, "neighbours": {"Lu": "2 C at 2.37 Å (180° apart), 8 Lu at 3.36 Å and 4 Tl at 3.36 Å", "Tl": "12 Lu at 3.36 Å [cuboctahedron]", "C": "6 Lu at 2.37 Å [CLu₆ octahedron]"}, "lowest_mixture_of_other_formulas": [{"formula": "Lu2C", "space_group": "R-3m", "share_of_atoms": 0.36, "formation_energy_eV_per_atom": -0.482, "structure_is_from": "the Materials Project"}, {"formula": "Lu5Tl3", "space_group": "P6_3/mcm", "share_of_atoms": 0.32, "formation_energy_eV_per_atom": -0.36, "structure_is_from": "the Materials Project"}, {"formula": "Lu2TlC", "space_group": "P6_3/mmc", "share_of_atoms": 0.32, "formation_energy_eV_per_atom": -0.562, "structure_is_by_analogy": true}], "energy_above_that_mixture_meV_per_atom": -176}, "notes_on_the_results": {"notes": ["The formation energy is relative to hcp Lu (ferromagnetic in r²SCAN, unlike the real metal; the moments lower it by about 25 meV per atom), hcp Tl and graphite.", "The relaxed crystal is itself among the listed phases, one from the Materials Project, and the Materials Project or the COD lists a sample in its space group.", "No lower state came from starting with parallel spins.", "It has no gap, as the valence and conduction bands overlap, by at least 0.31 eV.", "With spin–orbit coupling it has no gap, as the valence and conduction bands overlap by at least 0.19 eV. Without it there is none, as they overlap by at least 0.31 eV. The two overlaps come from different k-points, so a change in them needn't all be the coupling's."]}, "run_times": {"relaxation_and_ground_state": ["Our DFT code, r²SCAN single point, 5 runs (5 atoms): from 6 s (500 k-points, light settings) to 9 s (500 k-points, spin-polarised, light settings) on 4 vCPUs (AMD EPYC), summing to 38 s.", "Our DFT code, r²SCAN relaxation (5 atoms, 500 k-points, 4 steps): 10 s on 4 vCPUs (AMD EPYC).", "Our DFT code, r²SCAN single point with band energies, 4 runs (5 atoms, 500 k-points): from 7 s (bands at 8 k-points) to 17 s (bands at 249 k-points) on 4 vCPUs (AMD EPYC), summing to 40 s.", "Our DFT code, r²SCAN single point with density of states (5 atoms, 256 k-points, 2,048-point k-mesh for the density of states): 9 s on 4 vCPUs (AMD EPYC).", "Our DFT code, r²SCAN+SOC single point with density of states (5 atoms, 256 k-points, 2,048-point k-mesh for the density of states): 12 s on 16 vCPUs (AMD EPYC).", "Our DFT code, r²SCAN+SOC single point with band energies (5 atoms, 256 k-points, bands at 11 k-points): 12 s on 4 vCPUs (AMD EPYC).", "Together these used 10 vCPU-minutes."]}}